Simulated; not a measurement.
{"formula": "K2ScUTe4", "space_group": "P2/m", "property": "electric field gradients and quadrupole couplings", "method": {"name": "r²SCAN+rVV10", "program": "dft", "known_error": "In our tests on 74 crystals, none a known magnet or with a U, 83 quadrupole couplings lay typically 10% from the measured ones, but small ones can be far off, and in four salts with nearly degenerate d orbitals Fe's Mössbauer splittings were mostly 1.6 to 3 times too large."}, "notes": ["The gradients are for atoms at rest. Vzz is the tensor's principal value of largest size. A coupling is the size of eQVzz/h, for the isotope's tabulated quadrupole moment Q (Stone, IAEA, INDC(NDS)-0833, 2021). A site's number counts its element's sites in the structure's order.", "Spin–orbit coupling is left out, which can move the gradients at and beside U and Te. In our tests it moved some heavy elements' by next to nothing, and Bi's in Bi₂Se₃ by over half.", "The gradients are those of the magnetic state, whose order, uneven filling of the orbitals or slight distortion can give a site a gradient or an asymmetry that the structure's symmetry forbids. Where it makes a site's atoms differ, the largest is given. An NQR line leaves out the hyperfine field of that order, which would split it.", "The remaining notes are on the crystal's structure and ground state.", "A partly filled 5f shell has several states in r²SCAN, and a calculation can end in one that is up to 0.1 eV per atom above the lowest, with another gap and another ranking of the magnetic orders.", "The ground state's moments on uranium are the spins alone, without the orbital moments that spin–orbit coupling brings. The real moments on uranium, and their order, may be quite different, or they may vanish.", "With spin–orbit coupling a gap in r²SCAN+rVV10 is usually too narrow, so it needn't be nearer the real one than the gap without.", "r²SCAN+rVV10 can choose the wrong magnetic order, or give one to a crystal that really has none."], "caution": "Some of these results are doubtful; see the notes after them.", "values": {"sites": {"K1": {"Vzz_1e21_V_per_m2": -1.07, "asymmetry": 0.24, "isotope": "39K", "quadrupole_coupling_size_MHz": 1.56, "highest_NQR_line_MHz": 0.786}, "K2": {"Vzz_1e21_V_per_m2": -0.85, "asymmetry": 0.16, "isotope": "39K", "quadrupole_coupling_size_MHz": 1.24, "highest_NQR_line_MHz": 0.623}, "Sc": {"Vzz_1e21_V_per_m2": 0.46, "asymmetry": 0.86, "Vzz_axis": "at 68° to its shortest bond (to Te)", "isotope": "45Sc", "quadrupole_coupling_size_MHz": 2.47, "highest_NQR_line_MHz": 0.487}, "U": {"Vzz_1e21_V_per_m2": null}, "Te1": {"Vzz_1e21_V_per_m2": -9.64, "asymmetry": 0.38}, "Te2": {"Vzz_1e21_V_per_m2": 9.28, "asymmetry": 0.26}}}, "structure": {"cell": {"a": 7.707, "b": 4.432, "c": 8.486, "beta": 107.44}, "sites": [["K", "1a", 0, 0, 0], ["K", "1e", 0.5, 0.5, 0], ["Sc", "1f", 0, 0.5, 0.5], ["U", "1g", 0.5, 0, 0.5], ["Te", "2m", 0.2195, 0, 0.7044], ["Te", "2n", 0.2455, 0.5, 0.2868]], "relaxed_in": "r²SCAN+rVV10", "starting_structure": "a calculated one from the Alexandria database"}, "ground_state": {"method": "r²SCAN+rVV10", "program": "dft", "energy_above_hull_meV_per_atom": 17, "magnetic_order": "antiferromagnetic"}, "notes_on_the_results": {"notes": ["In 10²¹ V/m², Vzz comes out as −5.05 (asymmetry 0.43) at U. That isn't given as a value, since the f shell may be partly filled, and this calculation can't be relied on for which of its orbitals are filled.", "Where the asymmetry is near 1, Vzz's sign and axis say little.", "The remaining notes are on the crystal's structure and ground state.", "In r²SCAN+rVV10, a gap as narrow as this crystal's is often half the real one, or less."]}, "run_times": {"this_property": ["r²SCAN+rVV10 single point with electric field gradients (16 atoms, 160 k-points, spin-polarised): 9.7 min on 16 vCPUs (Intel Xeon)."]}}